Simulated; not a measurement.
{"formula": "BaSe", "space_group": "Fm-3m", "property": "relaxed structure and ground state", "method": {"name": "r²SCAN+D4", "program": "dft", "in_general": "The crystal is relaxed with density functional theory in a plane-wave PAW code, using r²SCAN+D4, with spin. That is r²SCAN, a meta-GGA functional, with the D4 correction for dispersion forces. DFT starts from a learned potential's guess (PET-MAD or PET-OMat) where that lies near the starting structure, and from the starting structure too where the guess goes far. A few collinear magnetic orders are tried wherever a moment survives, and the relaxation keeps the starting symmetry unless such an order lowers it. All this is at 0 K, for perfectly ordered crystals, without zero-point energy, spin–orbit coupling or a Hubbard U. D4 adds an attraction between pairs of atoms, whose strength goes by their elements, their numbers of neighbours and their estimated charges, and a term for triples. For many elements the pairs' strength can change abruptly with the number of neighbours, which put steps of up to 40 meV per atom in the energies of their measured crystals as we scaled the cells. Such steps turned up with Be, Na, Mg, K, Ca, Cr, Mn, Fe, Co, Ni, Rb, Sr, Tc, Ru, Pd, In, Sn, Cs, Ba, Eu, Re, Os, Tl and Pb, though seldom with some of them. Smaller ones, of up to about 7 meV per atom, also turned up with some of the other elements, most often Mo and W."}, "notes": ["The dispersion term of r²SCAN+D4 can change abruptly with an atom's number of neighbours. As we scaled measured crystals' cells, this put steps of up to 10 meV per atom in the energies of some with Ba. We didn't check this crystal or its elements' references for such a step. One could make its cell and energy wrong."], "structure": {"cell": {"a": 6.627}, "sites": [["Ba", "4a", 0, 0, 0], ["Se", "4b", 0.5, 0.5, 0.5]], "relaxed_in": "r²SCAN+D4", "starting_structure": "a measured one from the Crystallography Open Database", "before_relaxation": {"space_group": "Fm-3m", "cell": {"a": 6.6}, "sites": [["Ba", "4a", 0, 0, 0], ["Se", "4b", 0.5, 0.5, 0.5]]}}, "values": {"volume_Å3_per_atom": 36.38, "density_g_per_cm3": 4.94, "formation_energy_eV_per_atom": -2.386, "band_gap_eV": 2.37, "least_direct_gap_eV": 2.58, "magnetic_order": "none"}, "measured": ["Measured at an unlisted temperature: a = 6.600 Å (Wyckoff, Crystal Structures, volume 1, 1963; COD 9008601). The relaxed volume is 1.2% larger."], "notes_on_the_results": {"notes": ["Relaxed BaSe: space group Fm-3m, 2 atoms in the primitive cell, 36.38 Å³ per atom, 4.94 g/cm³", "Neighbours: Ba has 6 Se at 3.31 Å [BaSe₆ octahedron]. Se has 6 Ba at 3.31 Å.", "Formation energy: −2.386 eV per atom, from bcc Ba (space group Im-3m) and trigonal Se (space group P3_121).", "Magnetism: no moments survive from a start with parallel spins.", "Band gap (r²SCAN+D4): 2.37 eV, indirect, from Γ to X. The least direct gap is 2.58 eV, at X."]}, "run_times": {"this_calculation": ["r²SCAN+D4 single point (2 atoms, 5×5×5 k-mesh, spin-polarised): 2 s on 4 vCPUs (Intel Xeon).", "r²SCAN+D4 relaxation, 2 runs (2 atoms): 3 s (5×5×5 k-mesh, 4 steps) and 4 s (8×8×8 k-mesh, 3 steps) on 4 vCPUs (Intel Xeon).", "r²SCAN+D4 single point with band energies, 3 runs (2 atoms, 5×5×5 k-mesh): from 1 s (bands at 47 k-points) to 1 s (bands at 11 k-points) on 4 vCPUs (Intel Xeon), summing to 3 s.", "Together these used 48 vCPU-seconds."]}}